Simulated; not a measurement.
{"material": "amorphous Al₂O₃", "defect": "Ce in place of Al", "method": "These results are calculated by density functional theory, in the hybrid HSE06 unless a key names another functional. The film is modelled by 6 periodic cells, with no surface, which were chosen from 8 for a low energy and a wide gap. First the learned potential PET-MAD-S 1.6 quenched them from the melt at about 60 K/ps, with springs to keep hot anions from pairing. r²SCAN then aged each by keeping whichever of over 100 local disturbances lowered it, and r²SCAN+rVV10 relaxed it to zero stress. Plain r²SCAN then relaxed its atoms once more. Each site is a random Al atom of a cell. The film only relaxes about the defect, and isn't melted or annealed with it, so an impurity that was there during growth may be bonded otherwise. Our plane-wave PAW DFT code relaxed each charge at fixed volume and spin, first in r²SCAN (500 eV) from distorted starts and from the neighbouring charges' structures, and then in HSE06 (450 eV) from the best of those, at the k-point (¼, ¼, ¼), with Γ too for the band edges. Spin–orbit coupling and zero-point motion are left out. Charged cells have Kumagai and Oba's correction, and vertical levels that of Gake et al., both in our own code, with the film's dielectric constants from perturbation theory in r²SCAN, at Γ in one to three of its cells.", "known_error": "In our tests, mostly on vacancies, H and main-group guests in oxides and nitrides, a site's thermodynamic level in HSE06 moved by 0.05 eV in VASP at the same structures (root mean square), by 0.2 in a cell four times as large, and by 0.2 with 60% more starts, which moved a mean of six sites by 0.1. Most hardly moved, and a few by 1 eV or more. Those starts moved HSE06's vertical levels by 0.4 eV, and formation energies in both HSE06 and r²SCAN by 0.2, apart from two sites in Si₃N₄. Where we compared them, HSE06's gaps of such cells lay from about 1.5 eV under measured ones (SiO₂ and AlN) to about 1 over (Nb₂O₅), so whether a level near an edge is in a real film's gap isn't settled.", "check_against_measurements": "In HSE06, eleven vertical levels in amorphous oxides were 0.9 eV from measured absorption, photoemission and detrapping energies (root mean square), which misses our bar of 0.6, though an absorption also has the attraction that these leave out. The error in a change was 1.2 eV, against 2.1 for predicting none. HSE06's thermodynamic levels in two silicate glasses failed against redox potentials in melts: under 80% of pairs were in order, and changes were worse than predicting none. A melt compensates each charge and these cells don't, and the errors follow the defect's charge, by about 1 eV for each unit.", "definitions": "A level is the Fermi level at which two relaxed charges are equal in energy, whatever barrier lies between them. A vertical level keeps the atoms of its first charge, and has no attraction between electron and hole. Each method's edges are its own highest filled and lowest empty levels of the same cell with nothing added. They can be tail states, and they and the film's own traps can lie on the miscoordinated atoms that a fast quench leaves. U is the level at which a charge gains an electron less that at which it loses one. It is given only at sites where every carrier is on or beside the defect, and the spin on the Ce changes in both steps with no bond between anions made or broken, so its mean needn't be the difference of the mean levels. A carrier counts as spread if under about half of it lies in a sphere of 15 atoms' volume. So small a cell can't hold a shallow, hydrogen-like state. A state with no unpaired electron is spin-restricted. Each method has its own state of each charge, which is the lowest that it found, except that one with a spread carrier has to be 0.7 eV lower to count, and one with a carrier trapped elsewhere 0.5 eV. Charges that weren't tried can be lower, as the film itself can trap further carriers. A bond is any contact within 0.45 Å of the covalent radii's sum that no third atom bridges at over 80°. Formation energies have the Fermi level at the method's own valence edge, and exchange atoms with fcc Ce and fcc Al. They leave out what the glass itself gained, where undoing the defect shows a gain. If the Ce held all the change, its formal valence would be the charge plus 3. An atom's spin or share is that in its Voronoi cell.", "charges_tried": ["+1", "0", "−1"], "site": "4 of 6", "place_angstrom": [8.32, 0.25, 6.35], "bonds_of_the_Al_that_was_there_in_r2scan": "O at 1.71, O at 1.74, O at 1.77, O at 1.77 Å", "the_host_cells_atoms_by_number_of_bonds_in_r2scan": {"Al": {"4": 21, "5": 19, "6": 4}, "O": {"2": 3, "3": 55, "4": 8}}, "structure_before_relaxing_made_from_the_r2scan_host": {"lattice_angstrom": [[10.424, -0.027, -0.093], [-0.027, 10.313, 0.183], [-0.093, 0.183, 10.787]], "positions_angstrom": {"Al1": [9.85, 7.89, 7.23], "Al2": [8.38, 10.27, 3.46], "Al3": [8.18, 6.14, 5.24], "Al4": [0.93, 5.05, 7.98], "Al5": [5.69, 5.9, 3.45], "Al6": [1.79, 2.8, 6.66], "Al7": [2.08, 7.62, 9.2], "Al8": [0.08, 8.21, 1.06], "Al9": [9.79, 3.28, 1.02], "Al10": [8.71, 2.98, 4.95], "Al11": [10.12, 2.55, 9.22], "Al12": [8.47, 6.77, 2.45], "Al13": [10.08, 0.54, 0.66], "Al14": [3.24, 4.98, 10.33], "Al15": [7.33, 9.26, 1.21], "Al16": [2.07, 2.69, 1.3], "Al17": [3.7, 8.1, 3.71], "Al18": [0.57, 10.31, 8.27], "Al19": [4.55, 8.71, 7.82], "Al20": [1.11, 3.77, 4.0], "Al21": [7.0, 4.53, 1.14], "Al22": [7.27, 2.22, 7.83], "Al23": [0.56, 6.94, 4.16], "Al24": [3.09, 0.66, 7.78], "Al25": [1.94, 8.87, 6.0], "Al26": [5.42, 0.74, 9.89], "Al27": [2.8, 9.81, 0.2], "Al28": [4.83, 7.76, 10.85], "Al29": [5.78, 5.76, 9.36], "Al30": [1.36, 9.85, 2.83], "Al31": [8.49, 5.01, 8.98], "Al32": [4.83, 2.98, 2.82], "Al33": [5.96, 4.3, 5.68], "Al34": [7.58, 2.14, 2.01], "Al35": [8.29, 9.9, 9.42], "Al36": [4.92, 10.07, 2.38], "Al37": [0.58, 5.84, 0.12], "Al38": [6.44, 8.54, 5.09], "Al39": [7.16, 7.53, 7.83], "Al40": [3.32, 6.19, 6.44], "Al41": [2.79, 5.4, 2.52], "Al42": [4.75, 3.17, 8.2], "Al43": [2.83, 1.24, 3.98], "O44": [5.56, 4.17, 3.92], "O45": [1.97, 10.01, 4.57], "O46": [4.52, 1.31, 3.33], "O47": [7.72, 4.46, 5.35], "O48": [6.88, 5.97, 2.14], "O49": [10.33, 3.52, 5.09], "O50": [4.58, 10.24, 8.76], "O51": [5.96, 8.41, 6.79], "O52": [3.22, 9.2, 2.4], "O53": [8.24, 1.85, 3.64], "O54": [3.39, 2.39, 7.51], "O55": [9.81, 0.73, 9.14], "O56": [4.82, 5.53, 5.99], "O57": [9.09, 9.28, 0.43], "O58": [5.7, 8.5, 1.32], "O59": [8.51, 8.28, 8.72], "O60": [3.24, 8.37, 10.4], "O61": [0.69, 3.5, 2.28], "O62": [7.19, 5.14, 10.3], "O63": [3.4, 7.29, 7.88], "O64": [0.7, 7.7, 10.39], "O65": [2.95, 3.34, 10.73], "O66": [8.33, 1.98, 6.3], "O67": [3.35, 9.64, 6.79], "O68": [8.52, 3.22, 8.68], "O69": [0.81, 8.07, 2.81], "O70": [9.85, 5.92, 7.98], "O71": [3.28, 3.71, 2.51], "O72": [7.43, 0.41, 7.87], "O73": [9.67, 6.57, 1.18], "O74": [8.33, 7.39, 6.39], "O75": [7.07, 5.76, 8.03], "O76": [0.75, 3.31, 8.11], "O77": [4.43, 4.73, 8.86], "O78": [4.77, 5.8, 0.14], "O79": [2.07, 4.93, 6.65], "O80": [6.86, 10.19, 10.44], "O81": [9.73, 9.74, 6.96], "O82": [2.08, 0.24, 9.22], "O83": [9.32, 6.28, 3.92], "O84": [8.41, 3.87, 1.92], "O85": [2.13, 5.55, 0.95], "O86": [8.74, 1.76, 0.73], "O87": [8.11, 8.49, 2.66], "O88": [1.13, 9.77, 0.95], "O89": [5.97, 3.09, 6.9], "O90": [7.7, 9.79, 5.05], "O91": [1.84, 5.76, 9.33], "O92": [1.09, 8.53, 7.98], "O93": [2.3, 2.68, 4.87], "O94": [6.9, 0.36, 2.12], "O95": [0.58, 2.12, 0.19], "O96": [2.08, 1.26, 2.37], "O97": [9.89, 4.59, 10.34], "O98": [0.5, 7.74, 5.73], "O99": [5.18, 9.02, 3.98], "O100": [2.96, 7.53, 5.2], "O101": [1.43, 1.04, 6.93], "O102": [5.89, 2.27, 9.2], "O103": [5.72, 7.63, 9.23], "O104": [1.58, 5.5, 3.81], "O105": [10.02, 0.15, 2.51], "O106": [4.37, 0.39, 0.47], "O107": [6.69, 6.85, 4.54], "O108": [6.06, 3.04, 1.57], "O109": [4.11, 6.49, 2.99], "Ce110": [8.32, 0.25, 6.35]}}, "gap_in_hse06_ev": 5.44, "gap_in_r2scan_ev": 4.34, "levels": [{"charges": "+1/0", "above_valence_edge_in_hse06_ev": 1.85, "below_conduction_edge_in_hse06_ev": 3.59, "above_valence_edge_in_r2scan_ev": 1.52}, {"charges": "0/−1", "above_valence_edge_in_hse06_ev": 5.19, "below_conduction_edge_in_hse06_ev": 0.24, "above_valence_edge_in_r2scan_ev": 4.25, "notes_on_hse06": ["Here a carrier lies mainly on the film's atoms beyond the defect's first neighbours at charge −1, in a trap that the film has anyway or that the defect made."]}], "vertical_levels": [{"from_charge": "+1", "to_charge": "0", "above_valence_edge_in_hse06_ev": 3.17, "below_conduction_edge_in_hse06_ev": 2.27}, {"from_charge": "0", "to_charge": "+1", "above_valence_edge_in_hse06_ev": 0.6, "below_conduction_edge_in_hse06_ev": 4.84}], "states_in_hse06": [{"charge": "+1", "unpaired_electrons": 0, "lowest_of_the_charges_tried_at_fermi_levels": "below 1.85 eV", "formation_energy_in_r2scan_ev": -1.14, "correction_included_in_hse06_ev": 0.6, "bonds_of_the_added_Ce": "O at 2.04, O at 2.18, O at 2.34, O at 2.35, O at 2.49, O at 2.58, O at 2.71 Å", "unpaired_electrons_tried_in_either_method": [0], "starts": {"HSE06": 1, "r²SCAN": 8}, "largest_force_ev_per_angstrom": 0.049, "relaxed_positions_of_atoms_that_moved_over_0.15_angstrom": {"Al1": [9.98, 7.71, 7.21], "Al2": [8.29, 9.44, 3.11], "Al3": [8.11, 6.4, 5.23], "Al6": [1.54, 2.59, 6.58], "Al10": [8.76, 3.37, 4.98], "Al11": [10.11, 2.74, 9.25], "Al12": [8.57, 6.25, 2.27], "Al13": [10.08, 0.61, 0.33], "Al15": [7.53, 8.78, 0.52], "Al17": [3.48, 8.23, 3.63], "Al18": [0.58, 10.22, 8.46], "Al20": [1.27, 3.75, 4.03], "Al21": [7.03, 4.38, 1.22], "Al24": [3.26, 0.57, 7.99], "Al27": [2.88, 9.77, 0.42], "Al29": [5.71, 5.62, 9.38], "Al30": [1.15, 9.94, 2.97], "Al34": [7.59, 1.77, 2.3], "Al35": [8.24, 10.03, 9.01], "Al36": [5.11, 9.93, 2.24], "Al38": [6.2, 8.57, 5.13], "Al39": [7.07, 7.52, 8.0], "Al42": [4.62, 3.13, 8.03], "O45": [2.19, 9.88, 4.51], "O47": [7.72, 4.71, 5.41], "O48": [6.74, 5.85, 2.11], "O49": [10.48, 3.45, 5.15], "O50": [4.7, 10.14, 8.86], "O52": [3.36, 9.19, 2.15], "O53": [8.17, 2.13, 3.9], "O54": [3.2, 2.24, 7.49], "O55": [9.8, 0.86, 9.25], "O57": [9.26, 9.34, 0.63], "O58": [5.81, 8.5, 0.99], "O59": [7.87, 8.31, 9.43], "O62": [7.1, 4.99, 10.36], "O66": [8.49, 2.36, 6.39], "O69": [0.98, 8.08, 2.83], "O72": [7.47, 0.56, 7.51], "O73": [9.92, 6.51, 1.15], "O74": [8.32, 7.42, 6.61], "O79": [2.01, 5.07, 6.57], "O80": [7.13, 10.51, 10.37], "O81": [9.46, 9.41, 7.71], "O84": [8.64, 4.36, 1.93], "O86": [8.9, 1.81, 1.12], "O87": [8.07, 7.99, 2.19], "O88": [1.12, 9.88, 1.06], "O90": [7.69, 9.44, 4.79], "O92": [1.2, 8.52, 7.88], "O94": [6.97, 0.13, 2.21], "O98": [0.4, 7.92, 5.67], "O101": [0.83, 0.9, 6.78], "O102": [5.79, 2.26, 9.03], "O103": [5.5, 7.47, 9.16], "O105": [9.89, -0.13, 3.24], "O108": [6.27, 2.89, 1.76], "Ce110": [8.99, 0.5, 5.72]}}, {"charge": "0", "unpaired_electrons": 1, "carriers": "on or beside the defect", "lowest_of_the_charges_tried_at_fermi_levels": "above 1.85 eV and below 5.19 eV", "formation_energy_in_r2scan_ev": 0.38, "bonds_of_the_added_Ce": "O at 2.19, O at 2.27, O at 2.47, O at 2.51, O at 2.60, O at 2.69, O at 2.79 Å", "atoms_with_most_spin": [{"atom": "Ce110", "spin": 0.99}], "other_minima": [{"uncorrected_energy_over_this_in_hse06_ev": 0.32, "unpaired_electrons": 1}], "unpaired_electrons_tried_in_either_method": [1], "starts": {"HSE06": 2, "r²SCAN": 14}, "largest_force_ev_per_angstrom": 0.029, "relaxed_positions_of_atoms_that_moved_over_0.15_angstrom": {"Al1": [9.99, 7.71, 7.23], "Al2": [8.27, 9.43, 3.07], "Al3": [8.11, 6.44, 5.21], "Al6": [1.55, 2.57, 6.59], "Al10": [8.72, 3.35, 5.03], "Al11": [10.09, 2.74, 9.25], "Al12": [8.58, 6.25, 2.25], "Al13": [10.07, 0.62, 0.34], "Al15": [7.52, 8.75, 0.47], "Al17": [3.45, 8.22, 3.61], "Al18": [0.58, 10.2, 8.51], "Al21": [7.01, 4.4, 1.21], "Al24": [3.22, 0.57, 7.95], "Al27": [2.89, 9.77, 0.39], "Al28": [4.74, 7.64, 10.8], "Al29": [5.7, 5.63, 9.37], "Al30": [1.16, 9.94, 2.93], "Al34": [7.58, 1.79, 2.28], "Al35": [8.24, 10.02, 9.03], "Al36": [5.1, 9.93, 2.23], "Al38": [6.2, 8.57, 5.1], "Al39": [7.07, 7.53, 7.99], "Al42": [4.64, 3.13, 8.05], "O45": [2.15, 9.91, 4.51], "O47": [7.72, 4.75, 5.39], "O48": [6.73, 5.85, 2.12], "O49": [10.47, 3.42, 5.18], "O50": [4.66, 10.15, 8.85], "O52": [3.35, 9.21, 2.14], "O53": [8.18, 2.21, 3.84], "O54": [3.21, 2.26, 7.49], "O55": [9.81, 0.89, 9.26], "O57": [9.26, 9.33, 0.55], "O58": [5.79, 8.49, 1.0], "O59": [7.83, 8.28, 9.45], "O66": [8.44, 2.41, 6.42], "O69": [1.02, 8.07, 2.82], "O72": [7.43, 0.53, 7.57], "O73": [9.94, 6.52, 1.15], "O74": [8.33, 7.42, 6.62], "O79": [1.98, 5.1, 6.57], "O80": [7.11, 10.49, 10.39], "O81": [9.5, 9.36, 7.84], "O84": [8.64, 4.39, 1.89], "O86": [8.87, 1.83, 1.08], "O87": [8.07, 7.99, 2.12], "O89": [5.88, 3.12, 6.78], "O90": [7.69, 9.35, 4.71], "O92": [1.24, 8.5, 7.85], "O94": [6.95, 0.15, 2.2], "O98": [0.37, 7.97, 5.66], "O99": [5.01, 9.02, 3.92], "O101": [0.99, 0.85, 6.85], "O102": [5.79, 2.27, 9.05], "O103": [5.49, 7.47, 9.15], "O105": [9.88, -0.14, 3.07], "O108": [6.25, 2.91, 1.74], "Ce110": [9.08, 0.45, 5.68]}}, {"charge": "−1", "unpaired_electrons": 2, "carriers": "some trapped elsewhere in the film", "lowest_of_the_charges_tried_at_fermi_levels": "above 5.19 eV", "formation_energy_in_r2scan_ev": 4.64, "correction_included_in_hse06_ev": -0.18, "bonds_of_the_added_Ce": "O at 2.19, O at 2.28, O at 2.47, O at 2.53, O at 2.67, O at 2.74, O at 2.83, O at 2.99 Å", "atoms_with_most_spin": [{"atom": "Ce110", "spin": 1.0}, {"atom": "Al4", "spin": 0.27, "from_the_added_atom_angstrom": 5.5, "bonds": "O at 1.79, O at 1.80, O at 1.84, O at 1.86 Å"}, {"atom": "Al1", "spin": 0.19, "from_the_added_atom_angstrom": 3.5, "bonds": "O at 1.80, O at 1.86, O at 1.91, O at 1.93, O at 2.07 Å"}, {"atom": "O70", "spin": 0.1, "from_the_added_atom_angstrom": 5.4, "bonds": "Al at 1.86, Al at 1.88, Al at 2.07 Å"}], "unpaired_electrons_tried_in_either_method": [2], "starts": {"HSE06": 2, "r²SCAN": 16}, "largest_force_ev_per_angstrom": 0.041, "relaxed_positions_of_atoms_that_moved_over_0.15_angstrom": {"Al1": [10.06, 7.71, 7.22], "Al2": [8.29, 9.45, 3.08], "Al3": [8.18, 6.45, 5.21], "Al4": [0.87, 5.16, 7.79], "Al9": [9.86, 3.36, 1.17], "Al10": [8.71, 3.36, 5.0], "Al11": [10.1, 2.81, 9.29], "Al12": [8.62, 6.28, 2.27], "Al13": [10.09, 0.62, 0.33], "Al15": [7.55, 8.74, 0.46], "Al17": [3.39, 8.23, 3.59], "Al18": [0.61, 10.25, 8.52], "Al21": [7.04, 4.43, 1.25], "Al23": [0.68, 7.07, 4.27], "Al24": [3.2, 0.56, 7.9], "Al27": [2.91, 9.78, 0.36], "Al28": [4.74, 7.65, 10.79], "Al30": [1.19, 9.95, 2.9], "Al31": [8.39, 5.0, 9.1], "Al33": [5.97, 4.48, 5.67], "Al34": [7.58, 1.79, 2.27], "Al35": [8.28, 10.03, 9.03], "Al36": [5.13, 9.88, 2.19], "Al37": [0.58, 5.85, -0.11], "Al38": [6.22, 8.58, 5.1], "Al39": [7.1, 7.51, 7.99], "O45": [2.23, 9.91, 4.46], "O47": [7.72, 4.77, 5.37], "O48": [6.74, 5.87, 2.15], "O52": [3.38, 9.19, 2.09], "O53": [8.18, 2.2, 3.82], "O54": [3.28, 2.26, 7.5], "O55": [9.83, 0.93, 9.26], "O56": [4.8, 5.71, 5.88], "O57": [9.29, 9.33, 0.51], "O58": [5.82, 8.47, 0.99], "O59": [7.83, 8.29, 9.45], "O62": [7.09, 5.07, 10.39], "O64": [0.76, 7.79, 10.26], "O66": [8.45, 2.41, 6.39], "O69": [1.08, 8.08, 2.82], "O70": [9.8, 6.01, 8.37], "O72": [7.47, 0.54, 7.58], "O73": [9.92, 6.54, 1.08], "O74": [8.39, 7.39, 6.65], "O79": [2.16, 4.76, 6.6], "O80": [7.13, 10.49, 10.39], "O81": [9.54, 9.37, 7.86], "O83": [9.39, 6.46, 3.93], "O84": [8.66, 4.41, 1.94], "O86": [8.88, 1.84, 1.08], "O87": [8.09, 8.01, 2.12], "O89": [5.9, 3.18, 6.79], "O90": [7.7, 9.4, 4.72], "O92": [1.3, 8.57, 7.84], "O94": [6.95, 0.14, 2.2], "O98": [0.29, 8.29, 5.6], "O99": [4.99, 8.98, 3.93], "O100": [2.66, 7.49, 5.15], "O101": [1.11, 0.92, 6.89], "O102": [5.83, 2.27, 9.05], "O103": [5.49, 7.48, 9.14], "O105": [9.91, -0.12, 3.02], "O106": [4.52, 0.43, 0.43], "O108": [6.27, 2.92, 1.73], "O109": [3.98, 6.58, 2.96], "Ce110": [9.15, 0.45, 5.69]}}]}